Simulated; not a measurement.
{"formula": "Ag2HgSiSe3S", "space_group": "Cm", "property": "surface energy and band edges", "of": {"face": "(1 1 -1)", "terminations": ["half a plane of Hg, with S at 1.08 Å beneath it as cut", "half a plane of Hg, with Se at 0.51 Å beneath it as cut"]}, "method": {"name": "r²SCAN+rVV10 on a slab", "program": "dft"}, "notes": ["The cut leaves half of one plane on each side, and a face that ends in a whole plane can have very different values.", "The cut breaks 4.0 Hg–Se (2.63 to 2.66 Å), 2.7 Ag–S (2.48 Å), 2.7 Ag–Se (2.69 Å) and 1.3 Hg–S (2.87 Å) bonds per nm², for the two new faces together.", "The slab's two sides differ, so its energy and stress are their means, and any pair of numbers is in the order of the terminations.", "The slab is bare and stoichiometric. A learned potential (PET-OMat) chose its cut and starting positions, from which r²SCAN+rVV10 relaxed it, with its middle held.", "The values leave out spin–orbit coupling.", "The remaining notes are on the crystal's structure and ground state.", "r²SCAN+rVV10 puts Cu's and Ag's filled d levels too high, so such a compound's gap is typically 0.6 to 1.1 eV too narrow, and can close."], "caution": "Some of these results are doubtful; see the notes after them.", "structure": {"cell": {"a": 8.233, "b": 8.092, "c": 7.083, "beta": 124.71}, "sites": [["Ag", "4b", 0, 0.2216, 0], ["Hg", "2a", 0.5828, 0, 0.5001], ["Si", "2a", 1.0372, 0, 0.4786], ["Se", "2a", 0.6978, 0, 0.2221], ["Se", "4b", 0.1248, 0.2211, 0.7218], ["S", "2a", 0.1646, 0, 0.2918]], "relaxed_in": "r²SCAN+rVV10", "starting_structure": "a calculated one from the Open Quantum Materials Database", "slab": {"atoms": 48, "thickness_A": 15.5, "surface_cell": {"a": 7.09, "b": 10.93, "gamma": 103.6}}}, "values": {"mean_surface_energy_J_per_m2": null, "ionisation_energy_eV": null, "electron_affinity_eV": null}, "ground_state": {"method": "r²SCAN+rVV10", "program": "dft", "energy_above_hull_meV_per_atom": 42, "magnetic_order": "none"}, "notes_on_the_results": {"notes": ["More than 3.5 Å below the face, neighbouring atoms move 0.6 Å against each other as the slab relaxes, so it may no longer be a piece of this crystal. So its figures are unreliable, and none is given as a value.", "The remaining notes are on the crystal's structure and ground state.", "The crystal's relaxation moved far from the starting structure."], "on_the_method": {"known_error": "None applies, since it gives no value."}}, "run_times": {"this_property": ["The learned potential PET-OMat, first guess at the structure, which DFT may not use (8 atoms): 15 s on 4 vCPUs (AMD EPYC).", "The learned potential PET-OMat, screening and relaxations of candidate slabs, 4 runs (at most 128 atoms): from 45 s (1 face) to 3.2 min (13 faces) on 16 vCPUs, summing to 6.8 min.", "r²SCAN+rVV10 single point, 16 runs: from 14 s (16 atoms, 84 k-points) to 6.2 min (64 atoms, 40 k-points, cell with vacuum) on 16 vCPUs (AMD EPYC), summing to 32 min.", "r²SCAN+rVV10 single point, 3 runs: from 30 s (8 atoms, 150 k-points) to 49 s (8 atoms, 144 k-points) on 4 vCPUs, summing to 2.1 min.", "r²SCAN+rVV10 relaxation in a fixed cell, 5 runs (cell with vacuum): from 57 s (24 atoms, 16 k-points, 8 steps) to 4.6 min (64 atoms, 12 k-points, 9 steps) on 16 vCPUs (AMD EPYC), summing to 14 min.", "r²SCAN+rVV10 single point with band energies, 2 runs (cell with vacuum): 94 s (40 atoms, 16 k-points, bands at 20 k-points) and 3.6 min (64 atoms, 12 k-points, bands at 17 k-points) on 16 vCPUs (AMD EPYC).", "r²SCAN+rVV10 single point with band energies, 2 runs (8 atoms, bands at 1 k-point): 15 s (75 k-points) and 17 s (100 k-points) on 4 vCPUs (AMD EPYC).", "HSE06 single point with band energies (8 atoms, 75 k-points, bands at 2 k-points): 60 s on 16 vCPUs (Intel Xeon).", "HSE06 single point (48 atoms, 6 k-points, cell with vacuum): 27 min on 32 vCPUs (AMD EPYC).", "Together these used 30 vCPU-hours.", "These runs were for 5 cuts of its faces together."]}}